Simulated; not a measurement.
{"formula": "Sr2Zn3Sn", "space_group": "Fmmm", "property": "plasma frequency and Fermi velocity", "method": {"name": "r²SCAN", "program": "The DFT code and BoltzTraP2 26.3.1", "known_error": "In our tests on 28 metals, its plasma frequencies missed the measured ones by 13% in the median and were mostly too high, most of all in the magnets Fe and FeSn, at 1.7 and 2.6 times the measured."}, "notes": ["BoltzTraP2 interpolated the bands from 5792 irreducible k-points. The sums over the Fermi surface are at 300 K, without spin–orbit coupling. The plasma frequency is Drude's, unscreened. All electrons are taken to have one mean free path λ, which isn't calculated. Correlations that make electrons heavier are left out."], "values": {"plasma_frequency_eV": 2.9, "rms_fermi_velocity_1e5_m_per_s": 4.1, "resistivity_times_mean_free_path_1e-16_ohm_m2": 26.3, "lowest_plasma_frequency_eV": 2.13, "highest_plasma_frequency_eV": 3.28, "resistivity_times_mean_free_path_along_best_axis_1e-16_ohm_m2": 20.5, "resistivity_times_mean_free_path_along_worst_axis_1e-16_ohm_m2": 46.3}, "structure": {"cell": {"a": 8.566, "b": 9.287, "c": 15.93}, "sites": [["Sr", "8f", 0.25, 0.25, 0.25], ["Sr", "8g", 0.239, 0, 0], ["Zn", "8i", 0, 0, 0.163], ["Zn", "16m", 0, 0.2459, 0.0801], ["Sn", "8i", 0, 0, 0.3357]], "relaxed_in": "r²SCAN", "starting_structure": "a calculated one from the Alexandria database"}, "ground_state": {"method": "r²SCAN", "program": "dft", "energy_above_hull_meV_per_atom": 63, "magnetic_order": "none"}, "notes_on_the_results": {"notes": ["The plasma frequency is 3.28 eV along b, 3.16 along c and 2.13 along a, with a root mean square of 2.90. On their own k-mesh, these sums have 0.51 states per eV and atom at the Fermi level.", "The resistivity times λ is 20.5 × 10⁻¹⁶ Ω m² along c, 22.8 along b and 46.3 along a, with a harmonic mean of 26.3."]}, "run_times": {"this_property": ["r²SCAN single point with band energies, 13 runs (12 atoms, 147 k-points): from 10 s (bands at 50 k-points) to 96 s (bands at 2,116 k-points) on 16 vCPUs (AMD EPYC), summing to 10 min.", "BoltzTraP2, band interpolation and Boltzmann transport, 5 runs (12 atoms, 6 bands): from 4 s (50 irreducible k-points) to 30 s (2,116 irreducible k-points) on 4 vCPUs (AMD EPYC), summing to 50 s.", "BoltzTraP2, band interpolation and Boltzmann transport (12 atoms, 6 bands, 5,792 irreducible k-points): 3.0 min on 32 vCPUs (AMD EPYC).", "Together these used 4.4 vCPU-hours."]}}